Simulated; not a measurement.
{"formula": "Nb4Ni5Sn5", "space_group": "I-4", "property": "elastic stiffness", "method": {"name": "r²SCAN, from the stresses under strains of about 1% with the atoms relaxed, at 0 K", "program": "dft", "known_error": "In our tests of r²SCAN on semiconductors and insulators without moments, the bulk modulus was typically 6% from the measured one (167 crystals), and the shear modulus 4%, mostly too high (57)."}, "notes": ["The constants are the independent ones, in Voigt's notation, with x along a and y in the plane of a and b.", "The first three moduli are a polycrystal's, as Hill's means of Reuss's and Voigt's bounds, and they give the sound speeds and the Debye temperature. The hydrostatic bulk modulus is a single crystal's, in the limit of zero pressure. The minimum conductivity is Cahill's estimate of what vibrations alone would carry in the same solid fully disordered, at high temperature, and isn't the crystal's.", "An elastically stable crystal can still have unstable vibrations.", "The values leave out spin–orbit coupling.", "The remaining notes are on the crystal's structure and ground state.", "In an intermetallic compound, boride, carbide or silicide of a transition metal, the gap in r²SCAN can be too wide as well as too narrow."], "values": {"bulk_modulus_GPa": 138, "shear_modulus_GPa": 71.3, "young_modulus_GPa": 182, "poisson_ratio": 0.28, "elastically_stable": true, "elastic_constants_GPa": {"C11": 228, "C12": 88.7, "C13": 89.7, "C33": 247, "C44": 71.7, "C66": 68.2, "C16": 1.2}, "density_g_per_cm3": 8.02, "hydrostatic_bulk_modulus_GPa": 138, "bulk_modulus_bounds_GPa": [138, 138], "shear_modulus_bounds_GPa": [71.3, 71.4], "universal_anisotropy_index": 0.01, "bulk_over_shear_modulus": 1.93, "young_moduli_along_x_y_z_GPa": [180, 180, 196], "linear_compressibilities_along_x_y_z_per_TPa": [2.53, 2.53, 2.21], "longitudinal_sound_speed_km_per_s": 5.39, "transverse_sound_speed_km_per_s": 2.98, "mean_sound_speed_km_per_s": 3.32, "debye_temperature_K": 373, "minimum_lattice_thermal_conductivity_W_per_m_K": 0.9}, "structure": {"cell": {"a": 9.359, "c": 5.948}, "sites": [["Nb", "8g", 0.098, 0.1994, 0.2544], ["Ni", "2a", 0, 0, 0], ["Ni", "8g", 0.1073, 0.7132, 0.4772], ["Sn", "2c", 0, 0.5, 0.25], ["Sn", "8g", 0.09, 0.2193, 0.7568]], "relaxed_in": "r²SCAN", "starting_structure": "a calculated one from the Open Quantum Materials Database"}, "ground_state": {"method": "r²SCAN", "program": "dft", "energy_above_hull_meV_per_atom": 0, "magnetic_order": "none"}, "run_times": {"this_property": ["r²SCAN relaxation in a fixed cell for the elastic constants (14 atoms, 256 k-points, 4 steps): 4.2 min on 4 vCPUs (Intel Xeon 6975P-C).", "r²SCAN relaxation in a fixed cell for the elastic constants, 2 runs (14 atoms, 256 k-points, 3 steps): 4 to 5 s each on one H100 GPU.", "r²SCAN relaxation in a fixed cell for the elastic constants, 2 runs (14 atoms, 256 k-points, 4 steps): 56 to 77 s each on 16 vCPUs (AMD EPYC).", "Together these used 52 vCPU-minutes and 9 s of an H100."]}}